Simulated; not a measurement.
{"material": "amorphous SiO₂/largely crystalline HfO₂ with an oxide layer of 50% Nb and 50% W", "family": "dipole layers between amorphous silica and largely crystalline hafnia", "design": {"dopant": "W", "codopant": "Nb", "share": 50}, "added_cations_1e14_per_cm2": {"Nb": 3.63, "W": 3.63}, "method": "Learned potentials made this structure. NEP89 quenched the two films, and PET-MAD relaxed them, and then, with every mass set to 25 u, melted the middle of the stack at 5000 K, held it at 3200 K for 4.5 ps, cooled it to 1400 K in 9 ps and then to 100 K, and relaxed it. r²SCAN at 500 eV (PAW, Γ point, dipole correction) then relaxed it for up to 12 steps, towards 0.12 eV/Å. Atoms tagged 0 stayed where the potentials put them, and those tagged 2 moved as one body. The undoped stacks' and crystalline oxides' values were calculated beforehand in the DFT code, with the same PAW files. A threshold shift is the vacuum step of a blank, which is the same stack with a layer of HfO₂, less this stack's.", "check_against_measurements": "This method missed its check: for six elements, differences between mean shifts were 0.32 V off, where 0.25 was allowed and predicting no change gives 0.44. That supports a large change's direction, and not its size. The other quantities are unchecked. No measured shift was compared for Nb. No measured shift was compared for W.", "limits": "There is no silicon channel, gate metal or fixed charge, and the layer was put at the interface by hand. The potentials have no explicit long-range electrostatics. PET-MAD's energies favour large dipoles more than r²SCAN's do, so it probably exaggerates differences between layers. The slab's free faces can set its gap. The melt's height is fixed by an assumed volume for each oxide, which the added thickness mostly repeats.", "note": "This is one small glass. Its step scatters from glass to glass by 0.6 to 1.2 V, depending on the layer, so only the mean of many is a prediction. A state's shares are as the DFT code divides it among the atoms, and another division would give other shares.", "zero_of_the_shifts": "The blank only adds HfO₂ to HfO₂, which should shift nothing, yet its vacuum step lies 0.26 ± 0.05 V from that of the stack with no layer, for an unknown cause. So the zero of these shifts is unsure by about that much, and those from the blank were mostly more negative than the measured ones. This layer's mean shift is negative from the blank and positive from the stack with no layer, so the calculation doesn't show which way it moves a threshold.", "threshold_shift_of_all_cells_V": {"mean": -0.251, "standard_error": 0.067, "cells": 125, "mean_from_the_stack_with_no_layer": 0.015}, "r2SCAN": {"vacuum_step_hafnia_less_silica_eV": -0.632, "slab_gap_eV": 2.618, "highest_filled_state_shares": {"Si": 0.0, "O": 0.95, "Hf": 0.04, "W": 0.0, "Nb": 0.01}, "lowest_empty_state_shares": {"Si": 0.0, "O": 0.36, "Hf": 0.06, "W": 0.46, "Nb": 0.12}, "threshold_shift_V": -0.219, "largest_force_left_eV_per_angstrom": 0.104, "dopants": {"Nb": {"effective_coordination_number": 4.82, "oxygen_bond_angstrom": 1.939, "share_of_its_oxygens_on_Si": 0.11, "share_of_its_oxygens_on_Hf": 0.72}, "W": {"effective_coordination_number": 4.73, "oxygen_bond_angstrom": 1.85, "share_of_its_oxygens_on_Si": 0.15, "share_of_its_oxygens_on_Hf": 0.75}}, "Si_O_Si_bridges": 45, "oxygens_on_one_Si": 6, "O_O_bonds": 0}, "structure_from_the_learned_potentials": {"cell_angstrom": [10.5, 10.5, 30.0], "elements": "Si O Si O O O O O O Si O O O O Si Si O Si O Si O O O O Si O Si Si O O Si O O Si Si Si O O O Si O Si O O O Si Si Si Si O O O O O O O O O O O Si Si O O Si O O Si O O O O O O O Hf Hf O O Hf O O O Hf O O Hf O Hf O O Hf O Hf O O Hf Hf O O Hf O O Hf O O O O Hf Hf Hf O O O O O Hf O Hf O O O O O O O O Hf Hf O O O Hf Hf Hf O O O O O O Hf Hf O W O O O O O O O Nb O Nb Nb O W O O O W O O W O O O O O O O Nb O", "tags": "000101000011010100011110011110011111011001010010000110010001110111100011112121111121212121212111112212112121222211122122222112111221221212221222111111111111111111111111111111", "positions_angstrom": [[9.522, 5.212, 6.306], [1.116, 10.161, 7.517], [8.882, 2.516, 6.299], [1.486, 10.07, 11.553], [2.77, 6.05, 5.474], [8.232, 3.092, 12.222], [8.828, 3.955, 5.522], [6.67, 3.954, 8.872], [2.35, 8.626, 5.592], [1.227, 9.735, 5.927], [9.85, 3.839, 16.614], [9.413, 5.433, 12.319], [7.623, 1.512, 6.032], [4.698, 8.214, 10.047], [9.323, 7.994, 6.246], [3.402, 4.43, 9.075], [2.025, 3.406, 5.211], [4.542, 7.228, 8.757], [2.175, 1.933, 7.262], [2.753, 0.52, 11.157], [8.435, 1.133, 10.488], [0.15, 1.225, 9.067], [2.639, 2.013, 11.747], [5.944, 7.46, 7.938], [6.15, 8.318, 6.558], [4.087, 10.213, 11.625], [9.426, 7.004, 11.7], [10.171, 8.071, 9.278], [2.775, 0.646, 9.525], [8.635, 5.38, 7.674], [1.447, 2.0, 5.805], [7.188, 0.876, 12.965], [6.141, 2.164, 10.831], [7.656, 0.656, 14.522], [9.396, 3.968, 11.554], [1.913, 3.467, 11.651], [1.71, 0.561, 5.084], [4.27, 3.102, 9.307], [5.228, 8.066, 12.797], [3.375, 7.465, 6.042], [9.518, 6.581, 5.464], [7.489, 1.759, 11.649], [7.717, 8.217, 6.138], [4.285, 5.754, 9.374], [3.365, 7.484, 7.667], [2.111, 4.739, 6.187], [1.457, 8.45, 11.358], [8.258, 4.146, 8.649], [6.875, 0.624, 7.198], [3.033, 4.495, 7.483], [9.944, 7.774, 7.752], [6.391, 0.131, 15.45], [0.312, 3.238, 11.672], [5.924, 9.937, 6.65], [8.842, 2.826, 7.897], [9.576, 9.455, 9.814], [4.935, 7.755, 5.587], [0.576, 4.932, 6.686], [10.242, 9.147, 5.558], [1.218, 8.053, 9.785], [9.203, 0.416, 9.257], [5.795, 2.653, 9.321], [5.98, 1.523, 8.191], [9.363, 6.93, 10.107], [4.298, 8.584, 11.579], [9.046, 4.262, 10.025], [8.25, 7.606, 12.556], [1.67, 0.915, 8.414], [10.326, 1.927, 5.927], [8.086, 10.448, 8.044], [2.258, 4.262, 10.247], [2.866, 7.864, 11.842], [8.175, 2.0, 15.264], [7.605, 8.824, 20.137], [1.422, 4.654, 24.912], [8.48, 6.424, 14.199], [8.427, 6.099, 23.381], [6.477, 2.294, 19.941], [1.613, 1.132, 21.131], [6.714, 6.936, 20.253], [5.255, 6.664, 16.058], [1.008, 3.715, 20.814], [6.67, 2.263, 22.906], [10.207, 5.256, 20.411], [1.415, 2.21, 24.849], [4.958, 10.237, 18.935], [3.17, 3.506, 24.488], [2.285, 10.239, 18.409], [6.672, 3.513, 24.492], [7.011, 7.775, 14.861], [4.925, 9.905, 24.908], [3.077, 3.431, 21.056], [10.168, 7.506, 22.891], [3.213, 0.34, 20.029], [8.974, 3.605, 20.757], [4.824, 6.778, 21.126], [10.133, 1.828, 20.635], [2.344, 8.789, 17.141], [6.675, 10.233, 23.095], [8.427, 9.911, 24.906], [5.526, 3.349, 18.48], [3.175, 4.977, 23.096], [8.646, 6.514, 18.328], [6.668, 0.267, 20.204], [10.171, 10.232, 23.084], [1.546, 6.312, 21.286], [3.169, 2.256, 22.9], [6.391, 4.895, 19.576], [4.925, 0.848, 23.386], [10.174, 8.76, 24.474], [1.422, 0.844, 23.373], [10.163, 2.26, 22.894], [8.841, 10.048, 14.544], [7.266, 3.173, 17.467], [8.212, 5.875, 21.235], [8.423, 2.218, 24.858], [4.925, 6.096, 23.385], [1.236, 9.515, 15.645], [3.176, 8.758, 24.478], [6.685, 7.511, 22.9], [3.178, 7.504, 22.896], [3.176, 10.229, 23.088], [4.919, 4.657, 24.916], [0.311, 7.698, 12.205], [9.591, 2.267, 18.718], [1.424, 7.463, 24.844], [4.915, 3.959, 21.546], [7.135, 7.227, 16.964], [6.945, 3.799, 21.202], [8.434, 7.467, 24.856], [6.674, 4.984, 23.102], [4.949, 0.483, 21.283], [8.422, 0.852, 23.38], [1.424, 6.091, 23.377], [10.012, 6.03, 16.89], [4.917, 2.214, 24.862], [8.36, 0.956, 21.264], [4.93, 7.464, 24.854], [8.424, 4.661, 24.913], [10.173, 4.978, 23.092], [3.119, 5.159, 19.789], [6.68, 8.761, 24.484], [10.17, 3.507, 24.484], [1.425, 9.905, 24.899], [8.886, 2.436, 17.047], [4.814, 1.821, 17.081], [7.061, 0.483, 18.08], [2.051, 6.637, 16.432], [9.634, 7.575, 15.406], [2.902, 7.275, 18.701], [6.454, 5.534, 13.707], [2.225, 4.177, 16.15], [9.892, 9.478, 16.044], [0.186, 5.521, 14.706], [9.447, 8.682, 19.167], [2.008, 5.243, 14.688], [0.679, 5.274, 18.491], [3.065, 7.086, 20.6], [4.255, 9.42, 16.581], [3.601, 6.306, 14.139], [8.336, 8.89, 17.31], [5.494, 0.202, 17.119], [10.173, 7.393, 20.202], [10.064, 10.285, 19.717], [5.396, 6.827, 14.268], [5.983, 7.391, 18.524], [8.108, 5.642, 16.034], [9.778, 0.725, 16.747], [0.263, 8.25, 17.658], [3.691, 2.364, 19.513], [4.305, 4.662, 17.561], [2.874, 8.838, 20.66], [2.644, 5.374, 17.847], [2.239, 4.271, 13.03]]}, "structure_after_r2SCAN": {"cell_angstrom": [10.5, 10.5, 30.0], "elements": "Si O Si O O O O O O Si O O O O Si Si O Si O Si O O O O Si O Si Si O O Si O O Si Si Si O O O Si O Si O O O Si Si Si Si O O O O O O O O O O O Si Si O O Si O O Si O O O O O O O Hf Hf O O Hf O O O Hf O O Hf O Hf O O Hf O Hf O O Hf Hf O O Hf O O Hf O O O O Hf Hf Hf O O O O O Hf O Hf O O O O O O O O Hf Hf O O O Hf Hf Hf O O O O O O Hf Hf O W O O O O O O O Nb O Nb Nb O W O O O W O O W O O O O O O O Nb O", "tags": "000101000011010100011110011110011111011001010010000110010001110111100011112121111121212121212111112212112121222211122122222112111221221212221222111111111111111111111111111111", "positions_angstrom": [[9.522, 5.212, 6.306], [1.116, 10.161, 7.517], [8.882, 2.516, 6.299], [1.477, 10.06, 11.553], [2.77, 6.05, 5.474], [8.208, 3.078, 12.209], [8.828, 3.955, 5.522], [6.67, 3.954, 8.872], [2.35, 8.626, 5.592], [1.227, 9.735, 5.927], [9.798, 3.777, 16.543], [9.412, 5.4, 12.284], [7.623, 1.512, 6.032], [4.693, 8.228, 10.029], [9.323, 7.994, 6.246], [3.394, 4.433, 9.072], [2.025, 3.406, 5.211], [4.542, 7.228, 8.757], [2.175, 1.933, 7.262], [2.743, 0.512, 11.152], [8.427, 1.161, 10.454], [0.151, 1.224, 9.061], [2.624, 2.009, 11.724], [5.944, 7.46, 7.938], [6.15, 8.318, 6.558], [4.079, 10.216, 11.616], [9.427, 6.978, 11.685], [10.165, 8.075, 9.279], [2.772, 0.627, 9.519], [8.635, 5.38, 7.674], [1.447, 2.0, 5.805], [7.15, 0.824, 12.885], [6.119, 2.165, 10.812], [7.616, 0.579, 14.431], [9.384, 3.933, 11.536], [1.885, 3.452, 11.62], [1.71, 0.561, 5.084], [4.26, 3.104, 9.288], [5.223, 8.071, 12.77], [3.375, 7.465, 6.042], [9.518, 6.581, 5.464], [7.466, 1.753, 11.616], [7.717, 8.217, 6.138], [4.28, 5.755, 9.375], [3.365, 7.484, 7.667], [2.111, 4.739, 6.187], [1.454, 8.442, 11.347], [8.258, 4.146, 8.649], [6.875, 0.624, 7.198], [3.033, 4.495, 7.483], [9.944, 7.774, 7.752], [6.35, 0.049, 15.337], [0.289, 3.187, 11.631], [5.924, 9.937, 6.65], [8.842, 2.826, 7.897], [9.568, 9.458, 9.815], [4.935, 7.755, 5.587], [0.576, 4.932, 6.686], [10.242, 9.147, 5.558], [1.213, 8.06, 9.772], [9.202, 0.417, 9.25], [5.785, 2.66, 9.308], [5.98, 1.523, 8.191], [9.362, 6.926, 10.094], [4.294, 8.592, 11.564], [9.048, 4.257, 10.015], [8.242, 7.561, 12.533], [1.67, 0.915, 8.414], [10.326, 1.927, 5.927], [8.086, 10.448, 8.044], [2.233, 4.253, 10.22], [2.866, 7.862, 11.813], [8.121, 1.936, 15.16], [7.566, 8.77, 20.028], [1.382, 4.566, 24.793], [8.406, 6.32, 14.146], [8.387, 6.011, 23.263], [6.407, 2.231, 19.828], [1.588, 1.079, 21.008], [6.69, 6.869, 20.127], [5.197, 6.625, 16.0], [0.973, 3.66, 20.728], [6.63, 2.176, 22.787], [10.156, 5.183, 20.356], [1.375, 2.123, 24.73], [4.909, 10.194, 18.802], [3.131, 3.419, 24.369], [2.217, 10.178, 18.289], [6.632, 3.426, 24.373], [6.961, 7.726, 14.789], [4.885, 9.817, 24.79], [3.026, 3.334, 20.95], [10.129, 7.418, 22.772], [3.162, 0.264, 19.9], [8.928, 3.536, 20.648], [4.79, 6.711, 21.003], [10.077, 1.747, 20.526], [2.293, 8.728, 17.032], [6.635, 10.145, 22.976], [8.388, 9.823, 24.787], [5.468, 3.283, 18.361], [3.135, 4.89, 22.978], [8.556, 6.506, 18.251], [6.618, 0.206, 20.073], [10.131, 10.145, 22.966], [1.507, 6.263, 21.174], [3.13, 2.168, 22.782], [6.342, 4.829, 19.46], [4.885, 0.76, 23.267], [10.135, 8.672, 24.356], [1.383, 0.757, 23.255], [10.124, 2.172, 22.776], [8.81, 9.983, 14.43], [7.208, 3.117, 17.351], [8.174, 5.803, 21.132], [8.383, 2.13, 24.739], [4.885, 6.008, 23.266], [1.182, 9.428, 15.532], [3.136, 8.671, 24.36], [6.645, 7.424, 22.781], [3.138, 7.417, 22.777], [3.137, 10.141, 22.969], [4.879, 4.569, 24.798], [0.316, 7.666, 12.183], [9.483, 2.172, 18.625], [1.384, 7.375, 24.725], [4.862, 3.893, 21.431], [7.082, 7.219, 16.88], [6.884, 3.715, 21.084], [8.394, 7.38, 24.738], [6.634, 4.896, 22.984], [4.908, 0.394, 21.162], [8.383, 0.764, 23.261], [1.384, 6.003, 23.259], [9.933, 5.977, 16.826], [4.878, 2.126, 24.743], [8.306, 0.891, 21.145], [4.89, 7.376, 24.736], [8.384, 4.574, 24.794], [10.134, 4.89, 22.973], [3.067, 5.091, 19.693], [6.64, 8.673, 24.366], [10.13, 3.42, 24.365], [1.386, 9.817, 24.78], [8.826, 2.371, 16.942], [4.765, 1.774, 16.928], [7.007, 0.453, 17.954], [1.99, 6.578, 16.331], [9.544, 7.497, 15.361], [2.869, 7.201, 18.586], [6.39, 5.485, 13.639], [2.131, 4.125, 16.071], [9.842, 9.42, 15.941], [0.098, 5.447, 14.653], [9.412, 8.625, 19.078], [1.934, 5.229, 14.641], [0.614, 5.216, 18.414], [3.033, 7.012, 20.492], [4.185, 9.38, 16.46], [3.555, 6.274, 14.07], [8.3, 8.866, 17.226], [5.438, 0.152, 16.995], [10.101, 7.312, 20.103], [10.045, 10.22, 19.642], [5.341, 6.79, 14.214], [5.922, 7.377, 18.432], [8.029, 5.582, 15.986], [9.736, 0.669, 16.638], [0.222, 8.186, 17.57], [3.656, 2.292, 19.398], [4.224, 4.596, 17.457], [2.847, 8.766, 20.534], [2.57, 5.306, 17.769], [2.19, 4.271, 12.979]]}, "run_times": ["melt and quench of 2 cells with the learned potential PET-MAD, 64 runs (174 atoms): 2,181 to 5,642 s each on 4 vCPUs (AMD EPYC, Intel Xeon).", "r²SCAN relaxation, 128 runs (174 atoms): 111 to 949 s each on 16 vCPUs (AMD EPYC, Intel Xeon).", "HSE06 single point, 4 runs (174 atoms): 442 to 530 s each on 16 vCPUs (AMD EPYC)."]}